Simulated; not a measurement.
{"formula": "SrZnNi(PO4)2", "space_group": "P-1", "property": "Bader charges", "method": {"name": "r²SCAN+U (U = 2.4 eV on Ni), with Bader's analysis of the density", "program": "our DFT code", "known_error": "In our tests on over 100 crystals, our DFT code's and VASP's mean charges of an element differed by 0.01 e in the median, and by about 0.3 e at most, in perchlorates, where our DFT code's match a calculation with all the electrons."}, "notes": ["Sites are numbered by element in the order of the structure's list, and are given only where an element's atoms differ by 0.05 e or more.", "A Bader charge is not an oxidation state: in a salt it's usually smaller, and in an alloy it also counts how the atoms share the space.", "Our own script averages the atoms' charges, and gives any maximum of the density on a bond between two like atoms of a non-metal or metalloid to those atoms.", "The remaining notes are on the crystal's structure and ground state.", "In our tests on oxides of divalent Mn or Ni, the gap in r²SCAN with a U was mostly too narrow, by up to 1.8 eV.", "r²SCAN+U can choose the wrong magnetic order, or give one to a crystal that really has none."], "values": {"mean_charges_e": {"Sr": 1.71, "Zn": 1.41, "Ni": 1.39, "P": 3.87, "O": -1.53}, "charges_of_unlike_sites_e": {"O1": -1.48, "O2": -1.52, "O3": -1.54, "O4": -1.53, "O5": -1.57, "O6": -1.58, "O7": -1.52, "O8": -1.5}, "mean_basin_volumes_Å3": {"Sr": 17.0, "Zn": 9.7, "Ni": 8.9, "P": 2.8, "O": 14.0}}, "structure": {"cell": {"a": 5.419, "b": 6.842, "c": 9.264, "alpha": 110.65, "beta": 101.73, "gamma": 97.95}, "sites": [["Sr", "2i", 0.2551, 0.2016, 0.4491], ["Zn", "2i", 0.4866, 0.3859, 0.144], ["Ni", "2i", 0.1381, 0.8534, 0.0607], ["P", "2i", 0.1003, 0.5758, 0.2636], ["P", "2i", 0.343, 0.0223, 0.8017], ["O", "2i", 0.122, 0.4096, 0.1017], ["O", "2i", 0.1211, 0.9523, 0.8686], ["O", "2i", 0.1591, 0.8005, 0.263], ["O", "2i", 0.1721, 0.4734, 0.7126], ["O", "2i", 0.2394, 0.9993, 0.6312], ["O", "2i", 0.3043, 0.5525, 0.3937], ["O", "2i", 0.451, 0.1171, 0.1936], ["O", "2i", 0.5015, 0.2526, 0.92]], "relaxed_in": "r²SCAN+U (U = 2.4 eV on Ni)", "starting_structure": "a calculated one from the Open Quantum Materials Database"}, "ground_state": {"method": "r²SCAN+U", "program": "our DFT code", "energy_above_hull_meV_per_atom": 3, "magnetic_order": "antiferromagnetic"}, "run_times": {"this_property": ["Our DFT code, r²SCAN+U single point with Bader charges (52 atoms, 72 k-points, spin-polarised): 2.8 min on 16 vCPUs (AMD EPYC)."]}}